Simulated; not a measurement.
{"formula": "SrPtBi", "space_group": "I4_1md", "property": "electric field gradients and quadrupole couplings", "method": {"name": "r²SCAN+rVV10", "program": "dft", "known_error": "These runs use's own PAW data, which differ from the ground state's."}, "notes": ["Spin–orbit coupling is left out, which can move the gradients at and beside Pt and Bi. In our tests it moved some heavy elements' by next to nothing, and Bi's in Bi₂Se₃ by over half.", "We haven't compared a gradient at Pt with measurement, so the known error doesn't cover it."], "caution": "Some of these results are doubtful; see the notes after them.", "structure": {"cell": {"a": 4.525, "c": 16.476}, "sites": [["Sr", "4a", 0, 0, 0], ["Pt", "4a", 0, 0, 0.4234], ["Bi", "4a", 0, 0, 0.5858]], "relaxed_in": "r²SCAN+rVV10", "starting_structure": "a calculated one from the Alexandria database"}, "values": {"sites": {"Sr": {"Vzz_1e21_V_per_m2": 1.29, "asymmetry": 0.95, "isotope": "87Sr", "quadrupole_coupling_size_MHz": 9.53, "highest_NQR_line_MHz": 1.46}, "Pt": {"Vzz_1e21_V_per_m2": 24.9, "asymmetry": 0.0}, "Bi": {"Vzz_1e21_V_per_m2": -8.47, "asymmetry": 0.44, "Vzz_axis": "at right angles to c", "isotope": "209Bi", "quadrupole_coupling_size_MHz": 86.4, "highest_NQR_line_MHz": 14.2}}}, "ground_state": {"method": "r²SCAN+rVV10", "program": "dft", "energy_above_hull_meV_per_atom": 46, "magnetic_order": "none"}, "notes_on_the_results": {"notes": ["The gradients are for atoms at rest. Vzz is the tensor's principal value of largest size. A coupling is the size of eQVzz/h, for the isotope's tabulated quadrupole moment Q (Stone, IAEA, INDC(NDS)-0833, 2021, and for Bi arXiv:2503.19488).", "By Löwdin's projections in the DFT code, Bi's p orbital along the axis of Vzz holds 1.27 electrons, and the two across it 1.16 each on average. These counts move charge from anions to cations, so they compare only between sites with like neighbours, and to about 0.03 electron. In our tests an imbalance of under 0.2 electron followed the gradient poorly.", "The gradient at Pt is what is left of large parts that cancel.", "At Sr and Pt, a coarser mesh of k-points may change the gradient by up to a quarter, or by 0.04 × 10²¹ V/m² where it is small.", "Where the asymmetry is near 1, Vzz's sign and axis say little.", "The remaining notes are on the crystal's structure and ground state.", "The crystal lies 46 meV per atom above another structure of this formula, one from Alexandria in space group Pnma."]}, "run_times": {"this_property": ["r²SCAN+rVV10 single point with electric field gradients (6 atoms, 2,352 k-points): 56 s on 4 vCPUs (Intel Xeon).", "r²SCAN+rVV10 single point with electric field gradients on a coarser k-mesh as a check (6 atoms, 1,125 k-points): 25 s on 4 vCPUs (Intel Xeon).", "r²SCAN+rVV10 single point (6 atoms, 512 k-points): 33 s on 4 vCPUs (Intel Xeon).", "Together these used 7.6 vCPU-minutes."]}}